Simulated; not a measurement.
{"formula": "LiSr4Si4N8F", "space_group": "P4nc", "property": "spin–orbit splittings at the band edges", "method": {"name": "r²SCAN with spin–orbit coupling", "program": "dft", "known_error": "In our tests on 11 semiconductors with no atom heavier than tellurium, r²SCAN's split-off energies were typically 5% under the measured ones (in Carrier and Wei, arXiv:cond-mat/0403409), while its gaps are usually too narrow, and its spin splittings have had only one test against measurement (Sakano et al., arXiv:1205.3005)."}, "notes": ["The bands, and so the gap, were made self-consistent with spin–orbit coupling, with no atom moved.", "The remaining notes are on the crystal's structure and ground state.", "The gap in r²SCAN is typically 20 to 30% too narrow, by our tests."], "values": {"r²SCAN_gap_without_the_coupling_eV": 2.74, "r²SCAN_gap_with_the_coupling_eV": 2.74, "valence_top_at": "Γ", "conduction_bottom_at": "Γ", "valence_spin_splitting_meV": 0, "valence_spin_splitting_coefficient_α_eV_Å": "under 0.05", "conduction_spin_splitting_meV": 0, "conduction_spin_splitting_coefficient_α_eV_Å": "under 0.05"}, "structure": {"cell": {"a": 9.319, "c": 5.5}, "sites": [["Li", "2a", 0, 0, -0.0009], ["Sr", "8c", 0.0561, 0.2667, 0.4102], ["Si", "8c", 0.1196, 0.7702, 0.9077], ["N", "8c", 0.0644, 0.2085, 0.9142], ["N", "8c", 0.1729, 0.675, 0.6568], ["F", "2a", 0, 0, 0.371]], "relaxed_in": "r²SCAN", "starting_structure": "a calculated one from the Materials Cloud three-dimensional crystals database, as copied in the data set Massive Atomic Diversity"}, "ground_state": {"method": "r²SCAN", "program": "dft", "energy_above_hull_meV_per_atom": 0, "magnetic_order": "none"}, "notes_on_the_results": {"notes": ["Without the coupling, neither edge is a threefold level that lies clear of the other bands, so no split-off energy is given.", "Spins at the valence edge: the band's two branches lie within 1 meV of each other. Near Γ they have no splitting that is linear in k, or one with a coefficient under 0.05 eV Å.", "Spins at the conduction edge: the band's two branches lie within 1 meV of each other. Near Γ they have no splitting that is linear in k, or one with a coefficient under 0.05 eV Å."]}, "run_times": {"this_property": ["r²SCAN+SOC single point with band energies (36 atoms, 24 k-points, with a search for the band edges over many further k-points): 2.5 min on 16 vCPUs (AMD EPYC)."]}}